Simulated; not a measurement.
{"formula": "Ca5(BO3)3F", "space_group": "Cm", "property": "relaxed structure and ground state", "method": {"name": "RPBE", "program": "dft", "in_general": "The crystal is relaxed with density functional theory in a plane-wave PAW code, using RPBE, a GGA functional, with spin. DFT starts from a learned potential's guess (PET-MAD or PET-OMat) where that lies near the starting structure, and from the starting structure too where the guess goes far. A few collinear magnetic orders are tried wherever a moment survives, and the relaxation keeps the starting symmetry unless such an order lowers it. All this is at 0 K, for perfectly ordered crystals, without zero-point energy, spin–orbit coupling, a Hubbard U or long-range dispersion forces."}, "structure": {"cell": {"a": 8.281, "b": 16.437, "c": 3.627, "beta": 100.94}, "sites": [["Ca", "2a", 0, 0, 0], ["Ca", "4b", 0.1068, 0.3813, 0.2803], ["Ca", "4b", 0.2295, 0.1774, 0.6275], ["B", "2a", 0.3505, 0, 0.6663], ["B", "4b", 0.4124, 0.3031, 0.034], ["O", "2a", 0.179, 0, 0.5857], ["O", "4b", 0.0495, 0.1464, 0.0534], ["O", "4b", 0.2582, 0.3264, 0.8343], ["O", "4b", 0.4244, 0.2273, 0.211], ["O", "4b", 0.4359, 0.0736, 0.7069], ["F", "2a", 0.791, 0, 0.3783]], "relaxed_in": "RPBE", "starting_structure": "a measured one from the Crystallography Open Database", "before_relaxation": {"space_group": "Cm", "cell": {"a": 8.129, "b": 16.051, "c": 3.539, "beta": 100.94}, "sites": [["Ca", "2a", 0, 0, 0], ["Ca", "4b", 0.1125, 0.3825, 0.2958], ["Ca", "4b", 0.2343, 0.1782, 0.6337], ["B", "2a", 0.3556, 0, 0.674], ["B", "4b", 0.42, 0.3043, 0.047], ["O", "2a", 0.1826, 0, 0.581], ["O", "4b", 0.0566, 0.1439, 0.055], ["O", "4b", 0.263, 0.3278, 0.843], ["O", "4b", 0.4359, 0.2293, 0.235], ["O", "4b", 0.444, 0.0737, 0.722], ["F", "2a", 0.7952, 0, 0.388]]}}, "values": {"volume_Å3_per_atom": 13.46, "density_g_per_cm3": 2.71, "formation_energy_eV_per_atom": -2.855, "band_gap_eV": 4.33, "least_direct_gap_eV": 4.33, "magnetic_order": "none"}, "measured": ["Measured at an unlisted temperature: a = 8.129 Å, b = 16.051 Å, c = 3.539 Å and β = 100.94° (Acta Crystallographica C 45, 1861, 1989; COD 2018872). The relaxed volume is 6.9% larger. In the measured cell, the relaxed fractional coordinates put every atom within 0.07 Å of its measured place."], "notes_on_the_results": {"notes": ["Relaxed Ca₅(BO₃)₃F: space group Cm, 18 atoms in the primitive cell, 13.46 Å³ per atom, 2.71 g/cm³", "Neighbours: Ca1 has 4 O (1 at 2.30, 1 at 2.35 and 2 at 2.44 Å) and 2 F at 2.40 and 2.57 Å [CaO₄F₂ octahedron, angles 81 to 102°]. Ca2 has 5 O (1 at 2.32, 1 at 2.34 and 3 at 2.40 Å) and 1 F at 2.46 Å [CaO₅F octahedron, angles 80 to 100°]. Ca3 has 8 O (6 at 2.37 to 2.56 and 2 at 2.95 to 3.11 Å). B1 and B2 have 3 O at 1.39 to 1.40 Å. O1 has 1 B at 1.39 Å and 4 Ca (1 at 2.30, 1 at 2.35 and 2 at 2.95 Å). O2, O3 and O5 have 1 B at 1.40 Å and 3 Ca at 2.34 to 2.56 Å. O4 has 1 B at 1.40 Å and 4 Ca (3 at 2.32 to 2.55 and 1 at 3.11 Å). F has 4 Ca (1 at 2.40, 2 at 2.46 and 1 at 2.57 Å). The shortest Ca–B distance is 2.81 Å and Ca–Ca 3.63 Å.", "Formation energy: −2.855 eV per atom, from fcc Ca (space group Fm-3m), α-rhombohedral B (space group R-3m), O₂ molecules and F₂ molecules.", "Magnetism: no moments survive from a start with parallel spins.", "Band gap (RPBE): 4.33 eV, direct, at Γ."]}, "run_times": {"this_calculation": ["RPBE single point, 2 runs (18 atoms): 17 s (160 k-points) and 23 s (48 k-points, spin-polarised) on 4 vCPUs (AMD EPYC).", "RPBE relaxation (18 atoms, 48 k-points, 6 steps): 13 s on 4 vCPUs (AMD EPYC).", "RPBE single point with band energies (18 atoms, 40 k-points, bands at 94 k-points): 20 s on 16 vCPUs (Intel Xeon).", "RPBE single point with band energies (18 atoms, 40 k-points, bands at 5 k-points): 7 s on 4 vCPUs (AMD EPYC).", "Together these used 9.3 vCPU-minutes."]}}